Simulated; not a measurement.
{"reaction": "[MoO₃(OH)]⁻ + C₄H₆O₅ ⇌ [MoO₂(C₄H₄O₅)(OH)(H₂O)]⁻", "what": "Exchange of hydroxide, oxide or water for C₄H₆O₅, to give Mo(VI) with 1 × L-malate, at a net charge of −1", "ligand": {"name": "L-malate", "as_a_neutral_molecule": "C₄H₆O₅", "SMILES_without_its_movable_protons,_and_with_its_donors_numbered": "[O-:1][C@@H](CC([O-:4])=[O:5])C([O-:2])=[O:3]"}, "about": "An equilibrium in water at 25 °C and infinite dilution, of the sort that decides what wet etches, cleans and polishes dissolve and keep in solution. A complex here has one central atom, and is given in its lowest form found, with whatever number of bound waters that has. Ions and ligands are crossed to fill series, so many of these species would really precipitate, polymerise or react further, or form too slowly to be seen, and none of that is considered.", "series": ["Exchange of hydroxide, oxide or water for C₄H₆O₅, to give M(VI) with 1 × L-malate, at a net charge of −1", "Exchange of hydroxide, oxide or water for L, with a charge of 0, to give Mo(VI) with 1 × L, at a net charge of −1", "Exchange of hydroxide, oxide or water for C₄H₆O₅, to give Mo(VI) with n × L-malate, at a net charge of −1", "Exchange of hydroxide, oxide or water for C₄H₆O₅, to give Mo(VI) with 1 × L-malate, at a net charge of q"], "method": {"solvent": "There are two models of the water, both inside a continuum. The fuller one gives each solute 12 explicit outer waters, beyond any that are bound to its centre. The other has no outer waters. The continuum has no hydrogen bonds, and hydrates small or highly charged ions too weakly, so without outer waters a reaction that neutralises charge is often too favourable by many powers of ten.", "structures": "The learned potential OrbMol-v2, with a cheap continuum and corrections from DFT, searched the number of bound waters, the donors, the protons' places, the shape and the conformation. The lowest forms were then relaxed in B3LYP-D4 by PySCF, in C-PCM water with SMD's radii, with def2-SVP on H to F, def2-TZVP on heavier atoms (less the main groups' f functions), and diffuse functions on N, chalcogens and halogens. They were ranked by their free energy in ωB97M-V, the main method, less 8 kJ/mol for each bound water, which is our estimate of its gain from outer waters. The lowest was given outer waters, as were any close second and any likely form with one or two more bound waters, which may last only among outer ones. The lowest of those was then taken, by that method and the potential's vibrations, or by DFT's own where those were in doubt. It's used in every method. The model with no outer waters uses the form from which that cluster was begun, which needn't be its own lowest. Except under its clusters, a species is described below as it is with no outer waters.", "outer_waters": "The learned potential searched about 250 arrangements of the outer waters on that form, and B3LYP-D4 relaxed the whole of the likeliest cluster in which the solute keeps its protons and ligands. Its vibrations are from one-sided differences of DFT's forces, less the potential's estimate of their anharmonic error. A solute X has the chemical potential of X(H₂O)₁₂, less that of (H₂O)₁₂ at a twelfth of the liquid's concentration. One minimum so stands for the liquid's many arrangements. Bound waters may come off as it relaxes, which leaves more than 12 outer ones, and those further ones are subtracted at water's own chemical potential. The solute's conformation isn't searched again among the waters, so it may keep an inner hydrogen bond that they would really open. A free ligand, or an ion with only water's ligands, usually has the mean of two or three independent searches. Any CCSD(T) value with outer waters is ωB97M-V's, plus what CCSD(T) changes in the reaction without them, in which each proton is for this counted as H₃O⁺ less H₂O. There is none if a species has another form among the waters.", "free_energies": "All methods share the terms for nuclear motion: a rigid rotor with B3LYP-D4's unscaled harmonic vibrations, from differences of its forces, with Grimme's free-rotor entropy for modes under about 100 cm⁻¹. Small imaginary wavenumbers, which waters' nearly free turns often give, count as real. The terms include the spin's multiplicity and the symmetry number, which for a complex and its clusters is that of its donors on the nearest ideal polyhedron, halved if it's chiral and its ligand isn't. A linear complex has the whole molecule's, if that is larger. Other forms, conformers and orbital degeneracy aren't counted. Solutes are at 1 mol/L, and water is the pure liquid.", "stand_ins": "So it searched again, with a closed-shell element standing in for the centre, for the forms and outer waters of [MoO₃(OH)]⁻, and for the forms and outer waters of [MoO₂(C₄H₄O₅)(OH)(H₂O)]⁻. DFT relaxed both results with the real element, and the second was taken if it was clearly lower or a new form.", "energies": "Final energies are single points by PySCF, in the def2-TZVPD basis with density fitting, in SMD's continuum of water at 25 °C, with SMD18's radii for Br and I and at least 2 Å for each metal. Elements past Kr have def2's scalar-relativistic core potentials, and there is no other relativity, no spin–orbit coupling and no counterpoise correction. The second continuum is C-PCM, with 1.2 times the van der Waals radii (1.32 Å for H, and at least 2.4 Å for metals) and no surface tensions. The values in a vacuum are on the same structures. There most ions with two or more negative charges don't bind their last electrons, which only the basis holds in. CCSD(T) is a composite estimate of its basis limit in a vacuum, with ωB97M-V's solvation energy added: Hartree–Fock in quadruple zeta, MP2's correlation extrapolated from triple and quadruple zeta (both by PySCF), and Psi4's DLPNO-CCSD(T) less its local MP2 in triple zeta, with its normal cut-offs, but for a tight one on pairs and looser ones on triples. The bases are jun-cc-pV(n+d)Z for H, B to F and Al to Cl, cc-pwCVnZ for the d block, and aug-cc-pwCVnZ less its highest diffuse shell for the heavier p block, with core potentials from Cu on. The d block's outer cores and the heavier p block's d shells are correlated, and other cores are frozen. On 14 small reactions of ours, the local approximation was 0.014 eV (0.6% of their mean size) from canonical CCSD(T) on average, and at most 0.04 eV (3%), and bound every complex a little too weakly. The local approximation can err more for a metal's oxo ions than for other species. On seven such reactions it was within 0.04 eV of canonical CCSD(T) for four, and off by 1.0, 2.2 and 2.3 powers of ten for the rest, the last being for HMnO₄'s pKa with no outer waters, which it puts at −2.0 against the canonical −4.3 (about 50% off).", "water": "With outer waters, a water molecule's chemical potential is the step from (H₂O)₁₂ to (H₂O)₁₃, by the means of about 16 searches of each. Without them, it's that of one molecule in the continuum, at 55.34 mol/L.", "properties": "Charges, spins and Wiberg's bond orders are of ωB97M-V's orbitals in SMD, in intrinsic atomic orbitals that are built on the free atoms' Hartree–Fock orbitals. The frontier levels are that calculation's too, where the lowest empty one is often a diffuse state, and the dipole is about the centre of mass.", "tests": "Of 464 species that were searched again with twice the starts, 13 came out over 14 kJ/mol lower with outer waters, which is 2.5 powers of ten in a constant, and 13 as much higher. The largest fall was 25 kJ/mol. Of 925 searches of outer waters on ions that had several, 1 ended over 25 kJ/mol above their middle one, or the lower of two. Such a stray is left out, but wouldn't be noticed in a complex with a ligand, which nearly always has only one. In 189 reactions with no outer waters, ωB97M-V/def2-QZVPPD was 2.9 kJ/mol from the main method on average (4.2% of their free energies' mean size). In 189 reactions with no outer waters, ωB97M-V by Psi4 was 0.9 kJ/mol from the main method on average (1.3% of their free energies' mean size).", "runs": "The runs below include those on rival forms, whose warnings needn't apply to the forms that are used."}, "results": [{"model": "with 12 outer waters", "equation": "[MoO₃(OH)]⁻ + C₄H₆O₅ ⇌ [MoO₂(C₄H₄O₅)(OH)(H₂O)]⁻", "known_error": "We found too few measured constants of this sort to check it. As a rough guide, this is the check of our binding constants. Against 553 binding constants that were measured, or follow from measured constants, ωB97M-V's values with 12 outer waters were 2.5 powers of ten off on average (50% of their mean size), with a mean error of +1.8.", "scatter": "Independent searches of one solute's outer waters scatter by about 6 kJ/mol, which here is a standard deviation of about 1.3 in the value.", "log₁₀ K of exchange": {"ωB97M-V": 3.4, "PBE0-D3(BJ)": 0.7, "r²SCAN-D4": 2.4, "CCSD(T)": 3.0}, "agreement": "The 4 methods agree in sign, and span 2.7, or 79% of ωB97M-V's value. They share the structures and the model of the water, whose errors aren't in that spread."}, {"model": "with no outer waters", "equation": "[MoO₃(OH)]⁻ + C₄H₆O₅ ⇌ [MoO₂(C₄H₄O₅)(OH)(H₂O)]⁻", "known_error": "We found too few measured constants of this sort to check it. As a rough guide, this is the check of our binding constants. Against 553 binding constants that were measured, or follow from measured constants, ωB97M-V's values with no outer waters were 9.3 powers of ten off on average (185% of their mean size), with a mean error of +9.3.", "log₁₀ K of exchange": {"ωB97M-V": 2.6, "PBE0-D3(BJ)": 1.9, "r²SCAN-D4": 4.0, "LC-ωPBE-D3(BJ)": 2.6, "CCSD(T)": 2.2}, "agreement": "The 5 methods agree in sign, and span 2.1, or 81% of ωB97M-V's value. They share the structures and the model of the water, whose errors aren't in that spread.", "in_another_continuum": {"ωB97M-V in C-PCM": 5.0}}], "free_energy's_parts_kJ_per_mol": {"ωB97M-V energy in a vacuum": -120.1, "ωB97M-V SMD solvation": 48.9, "B3LYP-D4 nuclear motion, with spin and symmetry": 56.4, "total with no outer waters": -14.9, "ωB97M-V change to the model with outer waters": -4.3, "total with 12 outer waters": -19.2}, "species": [{"species": "[MoO₃(OH)]⁻", "spin": "singlet", "coordination_number": 4, "shape": "tetrahedral", "bonds_to_the_centre": [{"donor": "O", "B3LYP-D4_lengths_Å": [1.736, 1.738, 1.738], "ωB97M-V_bond_orders": [1.5, 1.48, 1.48]}, {"donor": "OH", "B3LYP-D4_lengths_Å": [1.916], "ωB97M-V_bond_orders": [0.71]}], "ωB97M-V_charges_e": {"Mo": 1.88, "O, on average": -0.81, "OH": -0.45}, "most_positive_proton": {"on": "O", "ωB97M-V_charge_e": 0.415, "B3LYP-D4_bond_length_Å": 0.972}, "ωB97M-V_levels_eV": {"highest filled": -10.364, "lowest empty": 0.836}, "ωB97M-V_dipole_D": 4.85, "ωB97M-V_SMD_solvation_energy_kJ_per_mol": -283.3, "CCSD_T1_diagnostic": 0.0261, "B3LYP-D4_zero_point_energy_kJ_per_mol": 55.8, "symmetry_number": 3, "searched": {"relaxations by the learned potential": 528, "constitutions ranked by DFT": 25, "forms that DFT began to relax": 13}, "its_clusters_with_outer_waters": [{"hydrogen_bonds_given_to_the_outer_waters": 1, "hydrogen_bonds_taken_from_them": 7, "ωB97M-V_charge_on_them_e": -0.24, "B3LYP-D4_bonds_to_the_centre_Å": {"O": [1.742, 1.743, 1.754], "OH": [1.863]}, "ωB97M-V_chemical_potential_less_that_with_no_outer_waters_kJ_per_mol": 3.2}, {"hydrogen_bonds_given_to_the_outer_waters": 1, "hydrogen_bonds_taken_from_them": 6, "ωB97M-V_charge_on_them_e": -0.2, "B3LYP-D4_bonds_to_the_centre_Å": {"O": [1.74, 1.747, 1.747], "OH": [1.873]}, "ωB97M-V_chemical_potential_less_that_with_no_outer_waters_kJ_per_mol": 5.3}, {"hydrogen_bonds_given_to_the_outer_waters": 1, "hydrogen_bonds_taken_from_them": 6, "ωB97M-V_charge_on_them_e": -0.19, "B3LYP-D4_bonds_to_the_centre_Å": {"O": [1.739, 1.747, 1.748], "OH": [1.872]}, "ωB97M-V_chemical_potential_less_that_with_no_outer_waters_kJ_per_mol": 5.3}]}, {"species": "C₄H₆O₅", "spin": "singlet", "the_ligands'_movable_protons_are_on": {"alcohol O": 1, "carboxyl O (like atom 4)": 1, "carboxyl O (like atom 2)": 1}, "most_positive_proton": {"on": "O", "ωB97M-V_charge_e": 0.433, "B3LYP-D4_bond_length_Å": 0.977}, "ωB97M-V_most_negative_donor's_charge_e": -0.63, "ωB97M-V_levels_eV": {"highest filled": -10.602, "lowest empty": 0.84}, "ωB97M-V_dipole_D": 5.03, "ωB97M-V_SMD_solvation_energy_kJ_per_mol": -75.2, "CCSD_T1_diagnostic": 0.0148, "B3LYP-D4_zero_point_energy_kJ_per_mol": 286.2, "symmetry_number": 1, "searched": {"relaxations by the learned potential": 220, "constitutions ranked by DFT": 2, "forms that DFT began to relax": 5}, "its_clusters_with_outer_waters": [{"hydrogen_bonds_given_to_the_outer_waters": 3, "hydrogen_bonds_taken_from_them": 4, "ωB97M-V_charge_on_them_e": 0.13, "ωB97M-V_chemical_potential_less_that_with_no_outer_waters_kJ_per_mol": -12.7}, {"hydrogen_bonds_given_to_the_outer_waters": 2, "hydrogen_bonds_taken_from_them": 4, "ωB97M-V_charge_on_them_e": 0.09, "ωB97M-V_chemical_potential_less_that_with_no_outer_waters_kJ_per_mol": -6.0}, {"hydrogen_bonds_given_to_the_outer_waters": 3, "hydrogen_bonds_taken_from_them": 6, "ωB97M-V_charge_on_them_e": 0.03, "ωB97M-V_chemical_potential_less_that_with_no_outer_waters_kJ_per_mol": -4.9}]}, {"species": "[MoO₂(C₄H₄O₅)(OH)(H₂O)]⁻", "spin": "singlet", "coordination_number": 6, "shape": "distorted octahedral", "opposite_each_other": ["H₂O and O", "O and carboxyl O (like atom 2) of C₄H₄O₅", "OH and alcohol O of C₄H₄O₅"], "bonds_to_the_centre": [{"donor": "alcohol O of C₄H₄O₅", "B3LYP-D4_lengths_Å": [1.954], "ωB97M-V_bond_orders": [0.69]}, {"donor": "carboxyl O (like atom 2) of C₄H₄O₅", "B3LYP-D4_lengths_Å": [2.198], "ωB97M-V_bond_orders": [0.31]}, {"donor": "O", "B3LYP-D4_lengths_Å": [1.711, 1.721], "ωB97M-V_bond_orders": [1.69, 1.64]}, {"donor": "OH", "B3LYP-D4_lengths_Å": [1.938], "ωB97M-V_bond_orders": [0.72]}, {"donor": "H₂O", "B3LYP-D4_lengths_Å": [2.435], "ωB97M-V_bond_orders": [0.15]}], "ωB97M-V_charges_e": {"Mo": 1.86, "C₄H₄O₅": -1.15, "O, on average": -0.66, "OH": -0.44, "H₂O": 0.05}, "the_ligands'_movable_protons_are_on": {"carboxyl O (like atom 4)": 1}, "most_positive_proton": {"on": "O", "ωB97M-V_charge_e": 0.432, "B3LYP-D4_bond_length_Å": 0.977}, "ωB97M-V_levels_eV": {"highest filled": -9.753, "lowest empty": 0.434}, "ωB97M-V_dipole_D": 12.28, "ωB97M-V_SMD_solvation_energy_kJ_per_mol": -309.7, "CCSD_T1_diagnostic": 0.0211, "B3LYP-D4_zero_point_energy_kJ_per_mol": 348.1, "symmetry_number": 1, "searched": {"relaxations by the learned potential": 528, "constitutions ranked by DFT": 64, "forms that DFT began to relax": 18}, "other_forms": [{"form": "[MoO₂(C₄H₄O₅)(OH)]⁻", "spin": "singlet", "shape": "octahedral", "donors": {"alcohol O of C₄H₄O₅": 1, "carboxyl O (like atom 4) of C₄H₄O₅": 1, "carboxyl O (like atom 2) of C₄H₄O₅": 1, "O": 2, "OH": 1}, "the_ligands'_movable_protons_are_on": {"carboxyl O (like atom 4)": 1}, "free_energy_above_it_with_no_outer_waters_kJ_per_mol": {"ωB97M-V": -8.4, "PBE0-D3(BJ)": -9.1, "r²SCAN-D4": -6.0, "LC-ωPBE-D3(BJ)": -12.0}}, {"form": "[MoO₂(C₄H₄O₅)(OH)]⁻", "spin": "singlet", "shape": "trigonal bipyramidal", "donors": {"alcohol O of C₄H₄O₅": 1, "carboxyl O (like atom 2) of C₄H₄O₅": 1, "O": 2, "OH": 1}, "the_ligands'_movable_protons_are_on": {"carboxyl O (like atom 4)": 1}, "free_energy_above_it_with_no_outer_waters_kJ_per_mol": {"ωB97M-V": 0.2, "PBE0-D3(BJ)": -9.0, "r²SCAN-D4": 0.9, "LC-ωPBE-D3(BJ)": -6.9}}], "B3LYP-D4_harmonic_wavenumbers_cm⁻¹": "34 57 94 108 130 144 174 195 200 225 234 248 262 274 288 304 330 362 367 419 481 514 552 556 574 581 623 635 698 735 790 830 854 886 912 949 959 1060 1124 1176 1229 1301 1304 1327 1365 1386 1426 1608 1661 1733 3000 3069 3116 3472 3691 3775 3806", "B3LYP-D4_atoms_Å": "Mo 0.000 0.000 0.000; O 1.156 1.209 1.009; C 1.061 1.372 2.400; C 1.431 2.783 2.837; C 0.482 3.869 2.405; O -0.582 3.704 1.828; O 0.913 5.081 2.748; C -0.327 0.906 2.864; O -0.968 0.255 1.956; O -0.733 1.108 4.013; H 1.774 0.685 2.898; H 1.494 2.828 3.937; H 2.436 3.037 2.467; O 0.724 -1.515 0.330; O 0.623 0.501 -1.524; O -1.753 -0.688 -0.456; O -1.349 2.019 -0.187; H 0.265 5.756 2.468; H -2.443 -0.009 -0.536; H -1.089 2.627 0.542; H -1.146 2.496 -1.006", "forms_compared_with_outer_waters": {"about": "Each is from its own search, and as DFT left it. Their free energies are by ωB97M-V and the learned potential's vibrations, and are unsure by about 10 kJ/mol. ", "forms": [{"form": "[MoO₂(C₄H₄O₅)(OH)(H₂O)]⁻", "spin": "singlet", "shape": "octahedral", "donors": {"alcohol O of C₄H₄O₅": 1, "carboxyl O (like atom 2) of C₄H₄O₅": 1, "O": 2, "OH": 1, "H₂O": 1}, "the_ligands'_movable_protons_are_on": {"carboxyl O (like atom 4)": 1}, "free_energy_kJ_per_mol": 0}, {"form": "[MoO₂(C₄H₄O₅)(OH)]⁻", "spin": "singlet", "shape": "octahedral", "donors": {"alcohol O of C₄H₄O₅": 1, "carboxyl O (like atom 4) of C₄H₄O₅": 1, "carboxyl O (like atom 2) of C₄H₄O₅": 1, "O": 2, "OH": 1}, "the_ligands'_movable_protons_are_on": {"carboxyl O (like atom 4)": 1}, "free_energy_kJ_per_mol": 5}]}, "its_clusters_with_outer_waters": [{"hydrogen_bonds_given_to_the_outer_waters": 3, "hydrogen_bonds_taken_from_them": 7, "ωB97M-V_charge_on_them_e": -0.11, "B3LYP-D4_bonds_to_the_centre_Å": {"alcohol O of C₄H₄O₅": [1.962], "carboxyl O (like atom 2) of C₄H₄O₅": [2.164], "O": [1.717, 1.727], "OH": [1.923], "H₂O": [2.413]}, "ωB97M-V_chemical_potential_less_that_with_no_outer_waters_kJ_per_mol": -7.6}], "the_first_cluster's_B3LYP-D4_atoms_Å": "Mo 0.000 0.000 0.000; O 1.181 1.173 1.038; C 1.216 1.165 2.443; C 1.578 2.527 3.023; C 0.589 3.632 2.755; O -0.520 3.440 2.254; O 1.002 4.819 3.127; C -0.106 0.566 2.946; O -0.732 -0.088 2.035; O -0.494 0.677 4.116; H 1.994 0.453 2.786; H 1.685 2.445 4.117; H 2.563 2.842 2.646; O 0.909 -1.455 0.079; O 0.373 0.743 -1.514; O -1.714 -0.786 -0.375; O -1.467 1.894 0.289; H 0.319 5.553 2.926; H -2.334 -0.289 -0.972; H -1.017 2.513 0.908; H -1.573 2.359 -0.569; O -3.619 -1.287 1.584; H -3.479 -0.683 2.352; H -2.885 -1.085 0.958; O 0.499 -3.057 2.391; H 0.668 -2.514 1.593; H 0.655 -2.448 3.129; O 2.041 -0.545 -3.363; H 2.131 0.063 -4.112; H 1.456 -0.072 -2.733; O -2.586 5.126 1.513; H -2.540 5.118 0.527; H -1.872 4.513 1.792; O -3.818 2.432 1.662; H -3.023 2.162 1.146; H -3.723 3.401 1.729; O -2.275 -3.640 2.479; H -1.324 -3.402 2.432; H -2.754 -2.833 2.193; O -0.676 6.760 2.654; H -0.286 7.397 2.035; H -1.443 6.360 2.173; O -3.366 0.547 3.698; H -3.512 1.315 3.102; H -2.412 0.576 3.920; O -5.246 0.550 0.177; H -4.943 1.345 0.667; H -4.811 -0.185 0.669; O -3.535 0.526 -1.919; H -4.240 0.576 -1.216; H -3.912 -0.002 -2.639; O -1.775 2.585 -2.378; H -0.934 2.095 -2.426; H -2.468 1.883 -2.331; O -2.405 5.091 -1.264; H -3.234 5.353 -1.693; H -2.178 4.223 -1.664"}], "run_times": ["a search by a learned potential (OrbMol-v2, with a cheap continuum), with single points by B3LYP-D4 in C-PCM water in PySCF, 2 runs (3 to 15 atoms): 18 to 77 s each on 8 vCPUs (AMD EPYC).", "relaxation of the likeliest forms by B3LYP-D4 in C-PCM water, in PySCF, 5 runs (3 to 9 atoms): 17 to 194 s each on 4 vCPUs (AMD EPYC).", "a search by a learned potential (OrbMol-v2, with a cheap continuum), with single points and forces by B3LYP-D4 in C-PCM water in PySCF (15 atoms): 166 s on 8 vCPUs (AMD EPYC).", "a search by a learned potential (OrbMol-v2, with a cheap continuum and a closed-shell stand-in for the centre), with single points by B3LYP-D4 in C-PCM water in PySCF (15 atoms): 79 s on 8 vCPUs (AMD EPYC).", "a search by a learned potential (OrbMol-v2, with a cheap continuum and a closed-shell stand-in for the centre), with single points and forces by B3LYP-D4 in C-PCM water in PySCF (15 atoms): 181 s on 8 vCPUs (AMD EPYC).", "vibrations by B3LYP-D4 in C-PCM water, in PySCF, 2 runs (3 to 6 atoms): 5 to 72 s each on 4 vCPUs (AMD EPYC).", "def2-TZVPD single points in PySCF, in four functionals in SMD water, and in ωB97M-V also in C-PCM and a vacuum, 13 runs (3 to 21 atoms): 11 to 1,548 s each on 4 vCPUs (AMD EPYC, Intel Xeon).", "a search for forms with more bound waters by a learned potential (OrbMol-v2, with a cheap continuum), with single points by B3LYP-D4 in C-PCM water in PySCF, 2 runs (12 to 24 atoms): 43 to 82 s each on 8 vCPUs (AMD EPYC).", "a search of outer waters by a learned potential (OrbMol-v2, with a cheap continuum), 8 runs (42 to 57 atoms): 556 to 1,368 s each on 32 vCPUs (AMD EPYC, Intel Xeon).", "relaxation with outer waters by B3LYP-D4 in C-PCM water, in PySCF, 13 runs (42 to 57 atoms): 428 to 2,070 s each on 16 vCPUs (AMD EPYC, Intel Xeon).", "a search of outer waters by a learned potential (OrbMol-v2, with a cheap continuum), with a closed-shell stand-in for the centre, 5 runs (42 to 57 atoms): 408 to 2,283 s each on 32 vCPUs (AMD EPYC, Intel Xeon).", "vibrations with outer waters by B3LYP-D4 in C-PCM water, in PySCF, 12 runs (42 to 57 atoms): 1,261 to 3,334 s each on 32 vCPUs (AMD EPYC, Intel Xeon).", "def2-TZVPD single points in PySCF, in three functionals in SMD water, 6 runs (42 to 51 atoms): 581 to 992 s each on 16 vCPUs (AMD EPYC, Intel Xeon).", "a search by a learned potential (OrbMol-v2, with a cheap continuum), with single points by B3LYP-D4 in C-PCM water in PySCF (15 atoms): 135 s on 16 vCPUs (AMD EPYC).", "relaxation of the likeliest forms by B3LYP-D4 in C-PCM water, in PySCF, 3 runs (15 to 21 atoms): 253 to 1,160 s each on 8 vCPUs (AMD EPYC, Intel Xeon).", "vibrations by B3LYP-D4 in C-PCM water, in PySCF, 4 runs (15 to 21 atoms): 137 to 729 s each on 16 vCPUs (AMD EPYC, Intel Xeon).", "a search by a learned potential (OrbMol-v2, with a cheap continuum), with single points and forces by B3LYP-D4 in C-PCM water in PySCF (27 atoms): 806 s on 16 vCPUs (AMD EPYC).", "a search by a learned potential (OrbMol-v2, with a cheap continuum and a closed-shell stand-in for the centre), with single points and forces by B3LYP-D4 in C-PCM water in PySCF (27 atoms): 673 s on 16 vCPUs (AMD EPYC).", "def2-TZVPD single points in PySCF, in three functionals in SMD water, 2 runs (54 to 57 atoms): 1,013 to 1,125 s each on 32 vCPUs (AMD EPYC)."]}